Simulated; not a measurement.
{"formula": "LaSn", "space_group": "Cmcm", "property": "phonon-limited electrical resistivity", "method": {"name": "Harmonic phonons and their coupling to the electrons by linear response in PBEsol, with spin–orbit coupling, and then the Boltzmann equation, whose result our own script scales to the converged plasma energy", "program": "dft", "known_error": "In our tests on 16 heavy metals it gave 0.6 to 1.3 times the measured resistivities, and typically 0.85 times."}, "notes": ["The mesh of phonons stands for a supercell 12 Å wide. The electrons' smearing of 0.4 eV, with which the phonons were calculated, can hide a weak charge-density wave. For the sums over the Fermi surface, the phonons and their coupling were interpolated onto a much denser mesh.", "The resistivity that is given without an axis is the inverse of the conductivity's mean over directions, the mean free path is a mean too, and the plasma energy a root mean square.", "Spin fluctuations are left out, and if they are strong here they would add to the resistivity.", "In our tests on 19 superconductors, which were without spin–orbit coupling, λ in PBEsol missed the value inferred from experiment by a factor of 1.4 on average.", "It's in PBEsol since we don't run r²SCAN's linear response with spin–orbit coupling."], "caution": "Some of these results are doubtful; see the notes after them.", "structure": {"cell": {"a": 4.839, "b": 12.006, "c": 4.446}, "sites": [["La", "4c", 0, 0.1361, 0.25], ["Sn", "4c", 0, 0.4136, 0.25]], "relaxed_in": "r²SCAN", "starting_structure": "a calculated one from the Materials Project"}, "values": {"resistivity_300K_microohm_cm": 52, "resistivity_by_axis_300K_microohm_cm": {"a": 160, "b": 60, "c": 28}, "resistivity_rise_300K_percent_per_K": 0.35, "resistivity_77K_microohm_cm": 10, "resistivity_of_8nm_wire_along_best_of_three_axes_300K_microohm_cm": 39, "current_weighted_mean_free_path_300K_nm": 5.0, "drude_lifetime_300K_fs": 12, "electronic_thermal_conductivity_by_wiedemann_franz_300K_W_per_m_K": 14, "plasma_energy_eV": 2.9, "plasma_energy_by_axis_eV": {"a": 1.5, "b": 2.5, "c": 4.0}, "root_mean_square_fermi_speed_1e6_m_per_s": 0.35, "states_of_both_spins_at_fermi_level_per_eV_per_atom": 0.78, "electron_phonon_coupling_lambda": 0.3, "transport_electron_phonon_coupling": 0.36, "phonon_energy_below_which_half_of_the_transport_coupling_lies_meV": 11, "phonon_energy_below_which_half_of_the_resistivity_at_77K_lies_meV": 10}, "ground_state": {"method": "r²SCAN", "program": "dft", "energy_above_hull_meV_per_atom": 0, "magnetic_order": "none"}, "notes_on_the_results": {"notes": ["The values aren't for the structure given, but for the one to which it relaxes again in PBEsol without spin–orbit coupling, where its volume is 4.2% smaller.", "In μΩ cm, the resistivity is 1207 times the transport coupling, λ_tr, over the square of the plasma energy in eV, times 0.98 for how fully 300 K excites the phonons, and times 1.00 for the rest: the current favours the states that scatter least, and the bands change within kT of the Fermi level. The rise with temperature and the value at 77 K are by Ziman's formula, which at 77 K lay 10 to 80% above the full Boltzmann equation in our tests.", "The wire is a square one along c, the best of three directions at right angles, whose walls scatter every electron diffusely. Wires in other directions may differ: in our two tests on cubic metals, they gave up to 7% more in NiAl, and about twice as much in ReO₃.", "The mean free path isn't scaled to the converged plasma energy, and its convergence with the mesh for the Fermi surface wasn't checked. With an eighth of the points on the mesh for the Fermi surface, the resistivity comes out within 1%, and the wire's differs by 1%. The full mesh's density of states is within 3% of the converged one. The phonons' own mesh wasn't refined. The phonons were calculated directly at none of the wavevectors that would double the primitive cell, so an instability there could be missed."]}, "run_times": {"this_property": ["PBEsol single point (4 atoms, 80 k-points): 4 s on 4 vCPUs (Intel Xeon).", "PBEsol relaxation (4 atoms, 336 k-points, 6 steps): 15 s on 4 vCPUs (Intel Xeon).", "PBEsol relaxation (4 atoms, 1,760 k-points, 4 steps): 10 s on 16 vCPUs (Intel Xeon).", "PBEsol+SOC DFPT electron–phonon coupling with its ground state, Boltzmann resistivity and Eliashberg equations (4 atoms, 405 k-points, 15-point q-mesh, 7,680-point fine k- and q-mesh): 42 min on 60 vCPUs (Intel Xeon).", "Together these used 42 vCPU-hours."]}}